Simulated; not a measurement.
{"formula": "C12H14N2O3S3", "space_group": "P-1", "property": "electric field gradients and quadrupole couplings", "method": {"name": "r²SCAN+rVV10", "program": "dft", "known_error": "In our tests on 74 crystals, 83 quadrupole couplings of various elements lay typically 10% from the measured ones, and within 25% four times in five, though small ones can be far off."}, "notes": ["The gradients are for atoms at rest. Vzz is the tensor's principal value of largest size. A coupling is the size of eQVzz/h, for the isotope's tabulated quadrupole moment Q (Stone, IAEA, INDC(NDS)-0833, 2021). A site's number counts its element's sites in the structure's order.", "Our tests had no ²H, and no ¹⁴N in a molecule. Where water or a CH₃, NH₃ or NH₄ group turns, a measured coupling is an average, and can be far smaller.", "The remaining notes are on the crystal's structure and ground state.", "In a crystal of molecules, the gap in r²SCAN+rVV10 was typically 35 to 45% narrower than by G₀W₀ in our tests."], "caution": "Some of these results are doubtful; see the notes after them.", "values": {"sites": {"C1": {"Vzz_1e21_V_per_m2": 2.7, "asymmetry": 0.1}, "C2": {"Vzz_1e21_V_per_m2": 0.68, "asymmetry": 0.78}, "C3": {"Vzz_1e21_V_per_m2": 0.9, "asymmetry": 0.51}, "C4": {"Vzz_1e21_V_per_m2": 1.72, "asymmetry": 0.57}, "C5": {"Vzz_1e21_V_per_m2": -3.2, "asymmetry": 0.23}, "C6": {"Vzz_1e21_V_per_m2": 1.17, "asymmetry": 0.37}, "C7": {"Vzz_1e21_V_per_m2": -2.44, "asymmetry": 0.41}, "C8": {"Vzz_1e21_V_per_m2": 0.91, "asymmetry": 0.3}, "C9": {"Vzz_1e21_V_per_m2": -1.82, "asymmetry": 0.8}, "C10": {"Vzz_1e21_V_per_m2": 1.53, "asymmetry": 0.3}, "C11": {"Vzz_1e21_V_per_m2": 2.75, "asymmetry": 0.04}, "C12": {"Vzz_1e21_V_per_m2": -0.69, "asymmetry": 0.61}, "H1": {"Vzz_1e21_V_per_m2": 2.76, "asymmetry": 0.05, "isotope": "2H", "quadrupole_coupling_size_MHz": 0.191, "highest_NQR_line_MHz": 0.146}, "H2": {"Vzz_1e21_V_per_m2": 2.68, "asymmetry": 0.03, "isotope": "2H", "quadrupole_coupling_size_MHz": 0.185, "highest_NQR_line_MHz": 0.14}, "H3": {"Vzz_1e21_V_per_m2": 2.68, "asymmetry": 0.02, "isotope": "2H", "quadrupole_coupling_size_MHz": 0.185, "highest_NQR_line_MHz": 0.14}, "H4": {"Vzz_1e21_V_per_m2": 2.82, "asymmetry": 0.03, "isotope": "2H", "quadrupole_coupling_size_MHz": 0.195, "highest_NQR_line_MHz": 0.148}, "H5": {"Vzz_1e21_V_per_m2": 2.78, "asymmetry": 0.03, "isotope": "2H", "quadrupole_coupling_size_MHz": 0.192, "highest_NQR_line_MHz": 0.146}, "H6": {"Vzz_1e21_V_per_m2": 2.75, "asymmetry": 0.02, "isotope": "2H", "quadrupole_coupling_size_MHz": 0.19, "highest_NQR_line_MHz": 0.144}, "H7": {"Vzz_1e21_V_per_m2": 2.75, "asymmetry": 0.05, "isotope": "2H", "quadrupole_coupling_size_MHz": 0.19, "highest_NQR_line_MHz": 0.145}, "H8": {"Vzz_1e21_V_per_m2": 2.77, "asymmetry": 0.03, "isotope": "2H", "quadrupole_coupling_size_MHz": 0.192, "highest_NQR_line_MHz": 0.145}, "H9": {"Vzz_1e21_V_per_m2": 2.69, "asymmetry": 0.02, "isotope": "2H", "quadrupole_coupling_size_MHz": 0.186, "highest_NQR_line_MHz": 0.14}, "H10": {"Vzz_1e21_V_per_m2": 2.76, "asymmetry": 0.04, "isotope": "2H", "quadrupole_coupling_size_MHz": 0.191, "highest_NQR_line_MHz": 0.145}, "H11": {"Vzz_1e21_V_per_m2": 2.79, "asymmetry": 0.03, "isotope": "2H", "quadrupole_coupling_size_MHz": 0.193, "highest_NQR_line_MHz": 0.146}, "H12": {"Vzz_1e21_V_per_m2": 2.77, "asymmetry": 0.03, "isotope": "2H", "quadrupole_coupling_size_MHz": 0.191, "highest_NQR_line_MHz": 0.145}, "H13": {"Vzz_1e21_V_per_m2": 2.68, "asymmetry": 0.02, "isotope": "2H", "quadrupole_coupling_size_MHz": 0.185, "highest_NQR_line_MHz": 0.14}, "H14": {"Vzz_1e21_V_per_m2": 2.73, "asymmetry": 0.02, "isotope": "2H", "quadrupole_coupling_size_MHz": 0.189, "highest_NQR_line_MHz": 0.143}, "O1": {"Vzz_1e21_V_per_m2": 16.6, "asymmetry": 0.59, "isotope": "17O", "quadrupole_coupling_size_MHz": 10.3, "highest_NQR_line_MHz": 2.92}, "O2": {"Vzz_1e21_V_per_m2": 11.7, "asymmetry": 0.18, "isotope": "17O", "quadrupole_coupling_size_MHz": 7.25, "highest_NQR_line_MHz": 2.16}, "O3": {"Vzz_1e21_V_per_m2": 11.4, "asymmetry": 0.21, "isotope": "17O", "quadrupole_coupling_size_MHz": 7.09, "highest_NQR_line_MHz": 2.11}, "N1": {"Vzz_1e21_V_per_m2": -8.29, "asymmetry": 0.22, "Vzz_axis": "at 59° to its shortest bond (to C)", "isotope": "14N", "quadrupole_coupling_size_MHz": 4.1, "highest_NQR_line_MHz": 3.3}, "N2": {"Vzz_1e21_V_per_m2": -8.26, "asymmetry": 0.16, "Vzz_axis": "at 57° to its shortest bond (to C)", "isotope": "14N", "quadrupole_coupling_size_MHz": 4.08, "highest_NQR_line_MHz": 3.23}, "S1": {"Vzz_1e21_V_per_m2": 16.8, "asymmetry": 0.78, "isotope": "33S", "quadrupole_coupling_size_MHz": 28.2, "highest_NQR_line_MHz": 15.5}, "S2": {"Vzz_1e21_V_per_m2": -21.9, "asymmetry": 0.88, "isotope": "33S", "quadrupole_coupling_size_MHz": 36.7, "highest_NQR_line_MHz": 20.6}, "S3": {"Vzz_1e21_V_per_m2": 9.67, "asymmetry": 0.14, "isotope": "33S", "quadrupole_coupling_size_MHz": 16.2, "highest_NQR_line_MHz": 8.14}}}, "structure": {"cell": {"a": 7.255, "b": 9.469, "c": 10.527, "alpha": 73.58, "beta": 72.06, "gamma": 89.95}, "sites": [["C", "2i", 0.1472, 0.4406, 0.1351], ["C", "2i", 0.1856, 0.8638, 0.8606], ["C", "2i", 0.2253, 0.0086, 0.6113], ["C", "2i", 0.2311, 0.1447, 0.6563], ["C", "2i", 0.2361, 0.3612, 0.4373], ["C", "2i", 0.237, 0.2944, 0.5737], ["C", "2i", 0.2376, 0.1373, 0.7862], ["C", "2i", 0.2449, -0.0006, 0.8957], ["C", "2i", 0.2482, 0.3985, 0.6452], ["C", "2i", 0.2511, 0.5905, 0.4627], ["C", "2i", 0.2565, 0.8053, 0.2212], ["C", "2i", 0.2886, 0.8781, 0.7069], ["H", "2i", 0.0037, 0.3794, 0.1827], ["H", "2i", 0.0277, 0.8539, 0.8817], ["H", "2i", 0.0778, 0.9824, 0.6113], ["H", "2i", 0.1208, 0.7554, 0.2221], ["H", "2i", 0.1524, 0.5372, 0.1705], ["H", "2i", 0.1524, 0.0018, 0.9988], ["H", "2i", 0.1948, 0.4698, 0.0214], ["H", "2i", 0.2217, 0.7643, 0.9277], ["H", "2i", 0.2645, 0.7762, 0.6826], ["H", "2i", 0.2662, 0.9246, 0.175], ["H", "2i", 0.3189, 0.0299, 0.5033], ["H", "2i", 0.3808, 0.7594, 0.1628], ["H", "2i", 0.3935, 0.993, 0.9013], ["H", "2i", 0.4456, 0.8959, 0.6864], ["O", "2i", 0.2241, 0.2701, 0.3583], ["O", "2i", 0.3051, 0.1904, 0.1529], ["O", "2i", 0.5015, 0.4065, 0.1491], ["N", "2i", 0.2406, 0.5047, 0.3826], ["N", "2i", 0.2555, 0.5443, 0.5935], ["S", "2i", 0.2517, 0.3103, 0.8124], ["S", "2i", 0.2588, 0.7822, 0.3957], ["S", "2i", 0.3168, 0.3254, 0.1872]], "relaxed_in": "r²SCAN+rVV10", "starting_structure": "a measured one from the Crystallography Open Database"}, "ground_state": {"method": "r²SCAN+rVV10", "program": "dft", "energy_above_hull_meV_per_atom": 206, "magnetic_order": "none"}, "notes_on_the_results": {"notes": ["By Löwdin's projections, N1's p orbital along the axis of Vzz holds 1.59 electrons, and the two across it 1.19 each on average; N2's p orbital along the axis of Vzz holds 1.60 electrons, and the two across it 1.17 each on average. These counts move charge from anions to cations, so they compare only between sites with like neighbours, and to about 0.03 electron. In our tests such counts followed large changes of a gradient, but not always those of about 10%.", "Where the asymmetry is near 1, Vzz's sign and axis say little."]}, "run_times": {"this_property": ["r²SCAN+rVV10 single point with electric field gradients (68 atoms, 60 k-points): 45 s on 16 vCPUs (Intel Xeon).", "r²SCAN+rVV10 single point (68 atoms, 60 k-points): 65 s on 16 vCPUs (Intel Xeon).", "Together these used 29 vCPU-minutes."]}}